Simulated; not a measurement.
{"formula": "AgAu5", "space_group": "P-62m", "property": "orbital make-up of the electronic states", "method": {"name": "r²SCAN, with Löwdin's projections of the states", "program": "our DFT code", "known_error": "In our tests on 61 crystals, our DFT code and VASP agreed within 0.05 eV on a centre and 1 point on a share nine times in ten, but another choice of orbitals often changes a share by 10 to 60% of itself, and typically moves a centre by 0.1 eV, or by 0.3 for an early metal's d and 0.7 for a metal's p."}, "notes": ["Our DFT code projects the states on free atoms' orbitals, made orthogonal by Löwdin's method, and our own script averages over energy, so counts and shares are approximate.", "A shell's centre is the mean energy of the middle 80% of its filled states, over all its element's atoms, and its marks are the means around their 10% and 90% points. Its count includes its share of the bonds, so a formally empty shell has one too.", "Energies are from the Fermi level, and states are counted down to −12 eV. A shell may have gaps between its marks, so its centre is a mean and needn't be a level. Weight in a distant band can pull a mark far out, and the centre too.", "Densities of states are of both spins, and are converged to about 5%, except beside narrow peaks and in dips. Those at the Fermi level are averaged over about 0.1 eV, so beside a steep edge they take in its tail.", "These states are calculated without spin–orbit coupling, which would split Au 5d."], "caution": "Some of these results are doubtful; see the notes after them.", "values": {"filled_shells": {"Ag 4d": {"electrons_per_atom": 9.9, "centre_eV": -4.56, "lower_mark_eV": -6.2, "upper_mark_eV": -2.8}, "Au 5d": {"electrons_per_atom": 9.8, "centre_eV": -4.24, "lower_mark_eV": -6.3, "upper_mark_eV": -2.4}}, "states_at_the_fermi_level_per_eV_per_atom": 0.27, "mean_states_per_eV_per_atom_in_ranges_from_the_fermi_level": {"−1.5 to 0 eV": 0.26, "−0.3 to 0 eV": 0.27, "0 to 0.3 eV": 0.28, "0 to 1.5 eV": 0.26}, "shares_at_the_fermi_level_percent": {"Au 5d": 25, "Ag 4d": 3, "the rest": 72}, "states_at_the_fermi_level_per_eV_per_atom_of_its_element": {"Ag 4d": 0.05, "Au 5d": 0.08}}, "structure": {"cell": {"a": 5.014, "c": 4.829}, "sites": [["Ag", "1a", 0, 0, 0], ["Au", "2c", "1/3", "2/3", 0], ["Au", "3g", 0.3336, 0, 0.5]], "relaxed_in": "r²SCAN", "starting_structure": "a calculated one from the Alexandria database"}, "ground_state": {"method": "r²SCAN", "program": "our DFT code", "energy_above_hull_meV_per_atom": 9, "magnetic_order": "none"}, "notes_on_the_results": {"notes": ["Within 1.5 eV of the Fermi level the density of states, per eV and atom and averaged over about 0.1 eV, is highest (0.28) at +0.05 eV. Within 1.5 eV of the Fermi level it is lowest (0.25) at −0.60 eV.", "The rest of the states lies in shells that aren't named, such as most elements' outer s, or in no orbital, as between the atoms. At the Fermi level it is so large that the named shells are a poor description. Most metals' empty p shells aren't projected on, so their neighbours' counts and shares take in part of that weight."]}, "run_times": {"this_property": ["Our DFT code, r²SCAN single point with density of states (6 atoms, 8×8×8 k-mesh, 3,150-point k-mesh for the density of states): 98 s on 4 vCPUs (Intel Xeon)."]}}